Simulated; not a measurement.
{"series": "A molecule breaks one of a surface atom's bonds (the etchant: H₂O; the proton's relay: none; the surface: amorphous SiO₂ with 4.1 OH per nm²; the site: 3; the atom's end groups at first: F; the kind of bond: one to the solid; the earlier steps' gas: HF)", "what_changes": "the number of earlier steps on that atom", "about": "These values are gathered from the members' own records, and the series may have further members that aren't given here. A pair of members is compared in the methods that have both. The methods disagree on it if two put it in opposite orders, each by more than any stated margin, and it's otherwise too close to tell if one is within that margin. Signs are counted likewise. A percentage is null where the mean size is within the margin. Agreement between methods doesn't show that they're right.", "quantities": [{"quantity": "the barrier from the lowest earlier minimum on the surface to the saddle, in eV", "methods_and_checks": ["Plane-wave PAW DFT on slabs in the DFT code, with no zero-point terms. A learned potential proposed the structures, r²SCAN+rVV10 converged them, and any other method is a single point on those. Where 17 saddles from the same search were set against experiments, mostly for small molecules on silicon and metals, r²SCAN+rVV10's energy from the gas was off by 0.38 eV on average (70% of their mean size), and too low in 16. Against seven measured activation energies of eliminations from silanes, halodisilanes and germanes in the gas, r²SCAN+rVV10 with zero-point terms was off by 0.18 eV on average (8%), and missed our mark on the changes between like reactions (0.28 eV off, or about 100% of their mean size). On those molecules ωB97M-V (7%) and CCSD(T) (5%) met our marks. The highest step of one atom's removal didn't predict the measured activation energies of eight whole etches of Si and SiO₂, and missed our mark. Three of those, all by halogens or their atoms, had a stage for which no path to a stable product was found, and the other five were off by 0.8 eV on average (about 80%). RPBE has no dispersion term, so can put a state that dispersion binds, as it does a large adsorbed molecule, far too high. The methods' agreement is therefore also counted without it. A value “on a cluster” is a hybrid's on the slab, corrected to the named method on a cluster that is cut from it, and so isn't independent of that hybrid's."], "members": [{"member": "0, (*O)₃SiF, bond to *O (a back bond)", "note": "Its own record lists a doubt.", "r²SCAN+rVV10": 1.45, "CCSD(T) on a cluster": 1.61, "HSE06-D3(BJ)": 1.49, "rev-vdW-DF2": 1.36, "RPBE": 1.49, "ωB97M-V": 1.51}, {"member": "1, (*O)₂SiF₂, bond to *O (a back bond)", "note": "Its own record lists a doubt.", "r²SCAN+rVV10": 1.59, "CCSD(T) on a cluster": 1.76, "HSE06-D3(BJ)": 1.66, "rev-vdW-DF2": 1.55, "RPBE": 1.71, "ωB97M-V": 1.65}, {"member": "2, (*O)SiF₃, bond to *O (a back bond)", "note": "Its own record lists a doubt.", "r²SCAN+rVV10": 1.44, "CCSD(T) on a cluster": 1.68, "HSE06-D3(BJ)": 1.54, "rev-vdW-DF2": 1.44, "RPBE": 1.7, "ωB97M-V": 1.55}], "agreement": {"margin": 0.03, "all methods but CCSD(T) on a cluster and RPBE": {"on_each_member's_sign": {"agree": 3, "disagree": 0}, "on_each_pair's_order": {"agree": 2, "disagree": 0, "too_close_to_tell": 1}}, "all methods": {"on_each_member's_sign": {"agree": 3, "disagree": 0}, "on_each_pair's_order": {"agree": 1, "disagree": 0, "too_close_to_tell": 2}}, "HSE06-D3(BJ) against r²SCAN+rVV10": {"on_each_member's_sign": {"agree": 3, "disagree": 0}, "on_each_pair's_order": {"agree": 2, "disagree": 0, "too_close_to_tell": 1}, "mean_difference": 0.07, "mean_absolute_difference_as_percent_of_the_mean_size": 4.7, "mean_absolute_difference_in_changes_between_members_as_percent_of_their_mean_size": 40.0}, "rev-vdW-DF2 against r²SCAN+rVV10": {"on_each_member's_sign": {"agree": 3, "disagree": 0}, "on_each_pair's_order": {"agree": 2, "disagree": 0, "too_close_to_tell": 1}, "mean_difference": -0.0433, "mean_absolute_difference_as_percent_of_the_mean_size": 2.9, "mean_absolute_difference_in_changes_between_members_as_percent_of_their_mean_size": 60.0}, "ωB97M-V against r²SCAN+rVV10": {"on_each_member's_sign": {"agree": 3, "disagree": 0}, "on_each_pair's_order": {"agree": 2, "disagree": 0, "too_close_to_tell": 1}, "mean_difference": 0.0767, "mean_absolute_difference_as_percent_of_the_mean_size": 5.1, "mean_absolute_difference_in_changes_between_members_as_percent_of_their_mean_size": 33.3}, "CCSD(T) on a cluster against r²SCAN+rVV10": {"on_each_member's_sign": {"agree": 3, "disagree": 0}, "on_each_pair's_order": {"agree": 2, "disagree": 0, "too_close_to_tell": 1}, "mean_difference": 0.19, "mean_absolute_difference_as_percent_of_the_mean_size": 12.7, "mean_absolute_difference_in_changes_between_members_as_percent_of_their_mean_size": 53.3}, "RPBE against r²SCAN+rVV10": {"on_each_member's_sign": {"agree": 3, "disagree": 0}, "on_each_pair's_order": {"agree": 1, "disagree": 0, "too_close_to_tell": 2}, "mean_difference": 0.14, "mean_absolute_difference_as_percent_of_the_mean_size": 9.4, "mean_absolute_difference_in_changes_between_members_as_percent_of_their_mean_size": 146.7}}}, {"quantity": "the largest rise on the whole way from the reactants to the products, any desorption included, in eV", "methods_and_checks": ["Plane-wave PAW DFT on slabs in the DFT code, with no zero-point terms. A learned potential proposed the structures, r²SCAN+rVV10 converged them, and any other method is a single point on those. Where 17 saddles from the same search were set against experiments, mostly for small molecules on silicon and metals, r²SCAN+rVV10's energy from the gas was off by 0.38 eV on average (70% of their mean size), and too low in 16. Against seven measured activation energies of eliminations from silanes, halodisilanes and germanes in the gas, r²SCAN+rVV10 with zero-point terms was off by 0.18 eV on average (8%), and missed our mark on the changes between like reactions (0.28 eV off, or about 100% of their mean size). On those molecules ωB97M-V (7%) and CCSD(T) (5%) met our marks. The highest step of one atom's removal didn't predict the measured activation energies of eight whole etches of Si and SiO₂, and missed our mark. Three of those, all by halogens or their atoms, had a stage for which no path to a stable product was found, and the other five were off by 0.8 eV on average (about 80%). RPBE has no dispersion term, so can put a state that dispersion binds, as it does a large adsorbed molecule, far too high. The methods' agreement is therefore also counted without it. A value “on a cluster” is a hybrid's on the slab, corrected to the named method on a cluster that is cut from it, and so isn't independent of that hybrid's."], "members": [{"member": "0, (*O)₃SiF, bond to *O (a back bond)", "note": "Its own record lists a doubt.", "r²SCAN+rVV10": 1.45, "CCSD(T) on a cluster": 1.61, "HSE06-D3(BJ)": 1.49, "rev-vdW-DF2": 1.36, "RPBE": 1.49, "ωB97M-V": 1.51}, {"member": "1, (*O)₂SiF₂, bond to *O (a back bond)", "note": "Its own record lists a doubt.", "r²SCAN+rVV10": 1.59, "CCSD(T) on a cluster": 1.76, "HSE06-D3(BJ)": 1.66, "rev-vdW-DF2": 1.55, "RPBE": 1.71, "ωB97M-V": 1.65}, {"member": "2, (*O)SiF₃, bond to *O (a back bond)", "note": "Its own record lists a doubt.", "r²SCAN+rVV10": 1.44, "CCSD(T) on a cluster": 1.68, "HSE06-D3(BJ)": 1.54, "rev-vdW-DF2": 1.44, "RPBE": 1.7, "ωB97M-V": 1.55}], "agreement": {"margin": 0.03, "all methods but CCSD(T) on a cluster and RPBE": {"on_each_member's_sign": {"agree": 3, "disagree": 0}, "on_each_pair's_order": {"agree": 2, "disagree": 0, "too_close_to_tell": 1}}, "all methods": {"on_each_member's_sign": {"agree": 3, "disagree": 0}, "on_each_pair's_order": {"agree": 1, "disagree": 0, "too_close_to_tell": 2}}, "HSE06-D3(BJ) against r²SCAN+rVV10": {"on_each_member's_sign": {"agree": 3, "disagree": 0}, "on_each_pair's_order": {"agree": 2, "disagree": 0, "too_close_to_tell": 1}, "mean_difference": 0.07, "mean_absolute_difference_as_percent_of_the_mean_size": 4.7, "mean_absolute_difference_in_changes_between_members_as_percent_of_their_mean_size": 40.0}, "rev-vdW-DF2 against r²SCAN+rVV10": {"on_each_member's_sign": {"agree": 3, "disagree": 0}, "on_each_pair's_order": {"agree": 2, "disagree": 0, "too_close_to_tell": 1}, "mean_difference": -0.0433, "mean_absolute_difference_as_percent_of_the_mean_size": 2.9, "mean_absolute_difference_in_changes_between_members_as_percent_of_their_mean_size": 60.0}, "ωB97M-V against r²SCAN+rVV10": {"on_each_member's_sign": {"agree": 3, "disagree": 0}, "on_each_pair's_order": {"agree": 2, "disagree": 0, "too_close_to_tell": 1}, "mean_difference": 0.0767, "mean_absolute_difference_as_percent_of_the_mean_size": 5.1, "mean_absolute_difference_in_changes_between_members_as_percent_of_their_mean_size": 33.3}, "CCSD(T) on a cluster against r²SCAN+rVV10": {"on_each_member's_sign": {"agree": 3, "disagree": 0}, "on_each_pair's_order": {"agree": 2, "disagree": 0, "too_close_to_tell": 1}, "mean_difference": 0.19, "mean_absolute_difference_as_percent_of_the_mean_size": 12.7, "mean_absolute_difference_in_changes_between_members_as_percent_of_their_mean_size": 53.3}, "RPBE against r²SCAN+rVV10": {"on_each_member's_sign": {"agree": 3, "disagree": 0}, "on_each_pair's_order": {"agree": 1, "disagree": 0, "too_close_to_tell": 2}, "mean_difference": 0.14, "mean_absolute_difference_as_percent_of_the_mean_size": 9.4, "mean_absolute_difference_in_changes_between_members_as_percent_of_their_mean_size": 146.7}}}, {"quantity": "the saddle's energy from the gas, in eV", "methods_and_checks": ["Plane-wave PAW DFT on slabs in the DFT code, with no zero-point terms. A learned potential proposed the structures, r²SCAN+rVV10 converged them, and any other method is a single point on those. Where 17 saddles from the same search were set against experiments, mostly for small molecules on silicon and metals, r²SCAN+rVV10's energy from the gas was off by 0.38 eV on average (70% of their mean size), and too low in 16. Against seven measured activation energies of eliminations from silanes, halodisilanes and germanes in the gas, r²SCAN+rVV10 with zero-point terms was off by 0.18 eV on average (8%), and missed our mark on the changes between like reactions (0.28 eV off, or about 100% of their mean size). On those molecules ωB97M-V (7%) and CCSD(T) (5%) met our marks. The highest step of one atom's removal didn't predict the measured activation energies of eight whole etches of Si and SiO₂, and missed our mark. Three of those, all by halogens or their atoms, had a stage for which no path to a stable product was found, and the other five were off by 0.8 eV on average (about 80%). RPBE has no dispersion term, so can put a state that dispersion binds, as it does a large adsorbed molecule, far too high. The methods' agreement is therefore also counted without it. A value “on a cluster” is a hybrid's on the slab, corrected to the named method on a cluster that is cut from it, and so isn't independent of that hybrid's."], "members": [{"member": "0, (*O)₃SiF, bond to *O (a back bond)", "note": "Its own record lists a doubt.", "r²SCAN+rVV10": 0.68, "CCSD(T) on a cluster": 0.89, "HSE06-D3(BJ)": 0.79, "rev-vdW-DF2": 0.67, "RPBE": 1.12, "ωB97M-V": 0.79}, {"member": "1, (*O)₂SiF₂, bond to *O (a back bond)", "note": "Its own record lists a doubt.", "r²SCAN+rVV10": 0.79, "CCSD(T) on a cluster": 1.04, "HSE06-D3(BJ)": 0.91, "rev-vdW-DF2": 0.8, "RPBE": 1.3, "ωB97M-V": 0.92}, {"member": "2, (*O)SiF₃, bond to *O (a back bond)", "note": "Its own record lists a doubt.", "r²SCAN+rVV10": 0.58, "CCSD(T) on a cluster": 0.89, "HSE06-D3(BJ)": 0.71, "rev-vdW-DF2": 0.63, "RPBE": 1.23, "ωB97M-V": 0.76}], "agreement": {"margin": 0.03, "all methods but CCSD(T) on a cluster and RPBE": {"on_each_member's_sign": {"agree": 3, "disagree": 0}, "on_each_pair's_order": {"agree": 2, "disagree": 0, "too_close_to_tell": 1}}, "all methods": {"on_each_member's_sign": {"agree": 3, "disagree": 0}, "on_each_pair's_order": {"agree": 2, "disagree": 1}}, "HSE06-D3(BJ) against r²SCAN+rVV10": {"on_each_member's_sign": {"agree": 3, "disagree": 0}, "on_each_pair's_order": {"agree": 3, "disagree": 0}, "mean_difference": 0.12, "mean_absolute_difference_as_percent_of_the_mean_size": 17.6, "mean_absolute_difference_in_changes_between_members_as_percent_of_their_mean_size": 9.5}, "rev-vdW-DF2 against r²SCAN+rVV10": {"on_each_member's_sign": {"agree": 3, "disagree": 0}, "on_each_pair's_order": {"agree": 3, "disagree": 0}, "mean_difference": 0.0167, "mean_absolute_difference_as_percent_of_the_mean_size": 3.4, "mean_absolute_difference_in_changes_between_members_as_percent_of_their_mean_size": 28.6}, "ωB97M-V against r²SCAN+rVV10": {"on_each_member's_sign": {"agree": 3, "disagree": 0}, "on_each_pair's_order": {"agree": 2, "disagree": 0, "too_close_to_tell": 1}, "mean_difference": 0.14, "mean_absolute_difference_as_percent_of_the_mean_size": 20.5, "mean_absolute_difference_in_changes_between_members_as_percent_of_their_mean_size": 33.3}, "CCSD(T) on a cluster against r²SCAN+rVV10": {"on_each_member's_sign": {"agree": 3, "disagree": 0}, "on_each_pair's_order": {"agree": 2, "disagree": 0, "too_close_to_tell": 1}, "mean_difference": 0.257, "mean_absolute_difference_as_percent_of_the_mean_size": 37.6, "mean_absolute_difference_in_changes_between_members_as_percent_of_their_mean_size": 47.6}, "RPBE against r²SCAN+rVV10": {"on_each_member's_sign": {"agree": 3, "disagree": 0}, "on_each_pair's_order": {"agree": 2, "disagree": 1}, "mean_difference": 0.533, "mean_absolute_difference_as_percent_of_the_mean_size": 78.0, "mean_absolute_difference_in_changes_between_members_as_percent_of_their_mean_size": 100.0}}}, {"quantity": "the adsorption energy, in eV", "methods_and_checks": ["Plane-wave PAW DFT on slabs in the DFT code, with no zero-point terms. A learned potential proposed the structures, r²SCAN+rVV10 converged them, and any other method is a single point on those. Where 17 saddles from the same search were set against experiments, mostly for small molecules on silicon and metals, r²SCAN+rVV10's energy from the gas was off by 0.38 eV on average (70% of their mean size), and too low in 16. Against seven measured activation energies of eliminations from silanes, halodisilanes and germanes in the gas, r²SCAN+rVV10 with zero-point terms was off by 0.18 eV on average (8%), and missed our mark on the changes between like reactions (0.28 eV off, or about 100% of their mean size). On those molecules ωB97M-V (7%) and CCSD(T) (5%) met our marks. The highest step of one atom's removal didn't predict the measured activation energies of eight whole etches of Si and SiO₂, and missed our mark. Three of those, all by halogens or their atoms, had a stage for which no path to a stable product was found, and the other five were off by 0.8 eV on average (about 80%). RPBE has no dispersion term, so can put a state that dispersion binds, as it does a large adsorbed molecule, far too high. The methods' agreement is therefore also counted without it. A value “on a cluster” is a hybrid's on the slab, corrected to the named method on a cluster that is cut from it, and so isn't independent of that hybrid's."], "members": [{"member": "0, (*O)₃SiF, bond to *O (a back bond)", "note": "Its own record lists a doubt.", "CCSD(T) on a cluster": -0.71, "HSE06-D3(BJ)": -0.71, "rev-vdW-DF2": -0.69, "RPBE": -0.37, "ωB97M-V": -0.72}, {"member": "1, (*O)₂SiF₂, bond to *O (a back bond)", "note": "Its own record lists a doubt.", "r²SCAN+rVV10": -0.8, "CCSD(T) on a cluster": -0.73, "HSE06-D3(BJ)": -0.76, "rev-vdW-DF2": -0.75, "RPBE": -0.4, "ωB97M-V": -0.73}, {"member": "2, (*O)SiF₃, bond to *O (a back bond)", "note": "Its own record lists a doubt.", "CCSD(T) on a cluster": -0.79, "HSE06-D3(BJ)": -0.82, "rev-vdW-DF2": -0.81, "RPBE": -0.47, "ωB97M-V": -0.8}]}, {"quantity": "the reaction energy, in eV", "methods_and_checks": ["Plane-wave PAW DFT on slabs in the DFT code, with no zero-point terms. A learned potential proposed the structures, r²SCAN+rVV10 converged them, and any other method is a single point on those. Where 17 saddles from the same search were set against experiments, mostly for small molecules on silicon and metals, r²SCAN+rVV10's energy from the gas was off by 0.38 eV on average (70% of their mean size), and too low in 16. Against seven measured activation energies of eliminations from silanes, halodisilanes and germanes in the gas, r²SCAN+rVV10 with zero-point terms was off by 0.18 eV on average (8%), and missed our mark on the changes between like reactions (0.28 eV off, or about 100% of their mean size). On those molecules ωB97M-V (7%) and CCSD(T) (5%) met our marks. The highest step of one atom's removal didn't predict the measured activation energies of eight whole etches of Si and SiO₂, and missed our mark. Three of those, all by halogens or their atoms, had a stage for which no path to a stable product was found, and the other five were off by 0.8 eV on average (about 80%). RPBE has no dispersion term, so can put a state that dispersion binds, as it does a large adsorbed molecule, far too high. The methods' agreement is therefore also counted without it. A value “on a cluster” is a hybrid's on the slab, corrected to the named method on a cluster that is cut from it, and so isn't independent of that hybrid's."], "members": [{"member": "0, (*O)₃SiF, bond to *O (a back bond)", "note": "Its own record lists a doubt. It's to the lowest product found. The path's own is -1.18 eV in r²SCAN+rVV10. r²SCAN+rVV10 chose that product, and in RPBE the record's other one is lower.", "r²SCAN+rVV10": -1.27, "CCSD(T) on a cluster": -1.21, "HSE06-D3(BJ)": -1.19, "rev-vdW-DF2": -1.17, "RPBE": -0.89, "ωB97M-V": -1.25}, {"member": "1, (*O)₂SiF₂, bond to *O (a back bond)", "note": "Its own record lists a doubt. It's to the lowest product found, which is at another bond or site than the path. The path's own is -0.41 eV in r²SCAN+rVV10.", "r²SCAN+rVV10": -0.57, "CCSD(T) on a cluster": -0.48, "HSE06-D3(BJ)": -0.58, "rev-vdW-DF2": -0.58, "RPBE": -0.48, "ωB97M-V": -0.51}, {"member": "2, (*O)SiF₃, bond to *O (a back bond)", "note": "Its own record lists a doubt. It's to the lowest product found. The path's own is +0.29 eV in r²SCAN+rVV10. r²SCAN+rVV10 chose that product, and in RPBE the record's other one is lower.", "r²SCAN+rVV10": 0.24, "CCSD(T) on a cluster": 0.26, "HSE06-D3(BJ)": 0.3, "rev-vdW-DF2": 0.23, "RPBE": 0.1, "ωB97M-V": 0.23}], "agreement": {"margin": 0.03, "all methods but CCSD(T) on a cluster and RPBE": {"on_each_member's_sign": {"agree": 3, "disagree": 0}, "on_each_pair's_order": {"agree": 3, "disagree": 0}}, "all methods": {"on_each_member's_sign": {"agree": 3, "disagree": 0}, "on_each_pair's_order": {"agree": 3, "disagree": 0}}, "HSE06-D3(BJ) against r²SCAN+rVV10": {"on_each_member's_sign": {"agree": 3, "disagree": 0}, "on_each_pair's_order": {"agree": 3, "disagree": 0}, "mean_difference": 0.0433, "mean_absolute_difference_as_percent_of_the_mean_size": 7.2, "mean_absolute_difference_in_changes_between_members_as_percent_of_their_mean_size": 6.0}, "rev-vdW-DF2 against r²SCAN+rVV10": {"on_each_member's_sign": {"agree": 3, "disagree": 0}, "on_each_pair's_order": {"agree": 3, "disagree": 0}, "mean_difference": 0.0267, "mean_absolute_difference_as_percent_of_the_mean_size": 5.8, "mean_absolute_difference_in_changes_between_members_as_percent_of_their_mean_size": 7.3}, "ωB97M-V against r²SCAN+rVV10": {"on_each_member's_sign": {"agree": 3, "disagree": 0}, "on_each_pair's_order": {"agree": 3, "disagree": 0}, "mean_difference": 0.0233, "mean_absolute_difference_as_percent_of_the_mean_size": 4.3, "mean_absolute_difference_in_changes_between_members_as_percent_of_their_mean_size": 4.6}, "CCSD(T) on a cluster against r²SCAN+rVV10": {"on_each_member's_sign": {"agree": 3, "disagree": 0}, "on_each_pair's_order": {"agree": 3, "disagree": 0}, "mean_difference": 0.0567, "mean_absolute_difference_as_percent_of_the_mean_size": 8.2, "mean_absolute_difference_in_changes_between_members_as_percent_of_their_mean_size": 4.6}, "RPBE against r²SCAN+rVV10": {"on_each_member's_sign": {"agree": 3, "disagree": 0}, "on_each_pair's_order": {"agree": 3, "disagree": 0}, "mean_difference": 0.11, "mean_absolute_difference_as_percent_of_the_mean_size": 29.3, "mean_absolute_difference_in_changes_between_members_as_percent_of_their_mean_size": 34.4}}}]}